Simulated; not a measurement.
{"formula": "Cu2C4N2H4SI2", "space_group": "P-1", "property": "band gap under pressure", "method": {"name": "r²SCAN+rVV10, from cells of slightly less and more volume with the shape and atoms relaxed, at 0 K", "program": "dft", "known_error": "In our tests of r²SCAN on nine mostly stiff crystals without moments, the gap's dE/d ln V was on average 1.0 eV from the measured one and its dE/dP 7 meV per GPa, though a soft crystal's error per GPa can be many times that."}, "notes": ["Its molecules, chains or layers are only weakly bound to one another, so the modulus, and any slope per GPa, is rough.", "The slopes leave out spin–orbit coupling, which can change them.", "The remaining notes are on the crystal's structure and ground state.", "r²SCAN binds monovalent Cu in halides too weakly against divalent Cu and the metal, by 0.3 to 0.5 eV for each Cu atom in our tests against measurement. So it makes the real CuCl, CuBr and CuI unstable, and halides with less Cu too stable.", "r²SCAN+rVV10 puts Cu's and Ag's filled d levels too high, so such a compound's gap is typically 0.6 to 1.1 eV too narrow, and can close."], "caution": "Some of these results are doubtful; see the notes after them.", "values": {"gap_slope_with_pressure_meV_per_GPa": 29.7, "gap_slope_with_log_volume_eV": -0.51, "least_direct_gap_slope_with_log_volume_eV": -0.64, "hydrostatic_bulk_modulus_GPa": 17.3}, "structure": {"cell": {"a": 7.259, "b": 7.898, "c": 8.647, "alpha": 98.1, "beta": 100.81, "gamma": 109.97}, "sites": [["Cu", "2i", 0.0922, 0.2268, 0.0476], ["Cu", "2i", 0.1578, 0.581, 0.1144], ["C", "2i", 0.295, 1.0006, 0.5833], ["C", "2i", 0.3035, 0.8405, 0.622], ["C", "2i", 0.3913, 0.9838, 0.1731], ["C", "2i", 0.4558, 0.1644, 0.6648], ["N", "2i", 0.3887, 0.8258, 0.2181], ["N", "2i", 0.4605, 0.8527, 0.739], ["H", "2i", 0.1724, 0.9996, 0.4898], ["H", "2i", 0.1936, 0.7029, 0.5642], ["H", "2i", 0.464, 0.2941, 0.6327], ["H", "2i", 0.4677, 0.7347, 0.7701], ["S", "2i", 0.2253, 0.9897, 0.009], ["I", "2i", 0.1955, 0.4199, 0.8371], ["I", "2i", 0.2172, 0.3778, 0.3492]], "relaxed_in": "r²SCAN+rVV10", "starting_structure": "a measured one from the Crystallography Open Database"}, "ground_state": {"method": "r²SCAN+rVV10", "program": "dft", "energy_above_hull_meV_per_atom": 192, "band_gap_eV": 1.06, "band_gap_with_spin_orbit_eV": 1.01, "magnetic_order": "none"}, "notes_on_the_results": {"notes": ["With 2% less and more volume (steps of 0.02 in ln V), and the shape and atoms relaxed, the pressure changes by +0.37 and −0.32 GPa, which is a bulk modulus of 17.3 GPa. Each 1% of volume changes a by 0.44%, b by 0.07% and c by 0.43%, and the angles too.", "The r²SCAN+rVV10 gap changes by +11 meV when squeezed and by −9 meV when stretched, so dE/d ln V is −0.51 eV and dE/dP is 29.7 meV per GPa.", "The least direct gap changes by +14 meV when squeezed and by −12 meV when stretched, so its dE/d ln V is −0.64 eV and its dE/dP is 37.3 meV per GPa.", "A slope of under 1 eV in the volume is within the method's error, so even its sign is unsure."]}, "run_times": {"this_property": ["r²SCAN+rVV10 relaxation in a fixed cell, 11 runs (30 atoms, 96 k-points): from 25 s (1 step) to 71 s (7 steps) on 16 vCPUs (AMD EPYC), summing to 8.9 min.", "r²SCAN+rVV10 single point with band energies, 3 runs (30 atoms, 36 k-points): from 16 s (bands at 49 k-points) to 18 s (bands at 53 k-points) on 16 vCPUs (AMD EPYC), summing to 52 s.", "Together these used 2.6 vCPU-hours."]}}